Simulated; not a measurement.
{"formula": "La2YNi2", "space_group": "Cmmm", "property": "orbital make-up of the electronic states", "method": {"name": "r²SCAN, with Löwdin's projections of the states", "program": "our DFT code", "known_error": "In our tests on 61 crystals, our DFT code and VASP agreed within 0.05 eV on a centre and 1 point on a share nine times in ten, but another choice of orbitals often changes a share by 10 to 60% of itself, and typically moves a centre by 0.1 eV, or by 0.3 for an early metal's d and 0.7 for a metal's p."}, "notes": ["Our DFT code projects the states on free atoms' orbitals, made orthogonal by Löwdin's method, and our own script averages over energy, so counts and shares are approximate.", "A shell's centre is the mean energy of the middle 80% of its filled states, over all its element's atoms, and its marks are the means around their 10% and 90% points. Its count includes its share of the bonds, so a formally empty shell has one too.", "Energies are from the Fermi level, and states are counted down to −12 eV, or −17 for La 5d and Y 4d. A shell may have gaps between its marks, so its centre is a mean and needn't be a level. Weight in a distant band can pull a mark far out, and the centre too.", "Densities of states are of both spins, and are converged to about 5%, except beside narrow peaks and in dips. Those at the Fermi level are averaged over about 0.1 eV, so beside a steep edge they take in its tail.", "The rest of the states lies in shells that aren't named, such as most elements' outer s, or in no orbital, as between the atoms. Most metals' empty p shells aren't projected on, so their neighbours' counts and shares take in part of that weight.", "The d shells of La and Y are wide enough to take in part of the neighbours' states, so their weight in the filled states and at the Fermi level can be too high.", "The f shell of La is empty in the free atom, so its count is mixed in from other states, and its weight in the filled states and at the Fermi level depends much on the projection."], "values": {"filled_shells": {"La 5d": {"electrons_per_atom": 2.4, "centre_eV": -1.83, "lower_mark_eV": -3.5, "upper_mark_eV": -0.3}, "La 4f": {"electrons_per_atom": 0.2, "centre_eV": -1.46, "lower_mark_eV": -2.7, "upper_mark_eV": -0.3}, "Y 4d": {"electrons_per_atom": 1.9, "centre_eV": -1.16, "lower_mark_eV": -2.8, "upper_mark_eV": -0.3}, "Ni 3d": {"electrons_per_atom": 8.9, "centre_eV": -1.82, "lower_mark_eV": -2.6, "upper_mark_eV": -1.0}}, "states_at_the_fermi_level_per_eV_per_atom": 0.66, "mean_states_per_eV_per_atom_in_ranges_from_the_fermi_level": {"−1.5 to 0 eV": 1.37, "−0.3 to 0 eV": 0.65, "0 to 0.3 eV": 0.91, "0 to 1.5 eV": 1.27}, "shares_at_the_fermi_level_percent": {"La 5d": 41, "Y 4d": 22, "Ni 3d": 14, "La 4f": 4, "the rest": 19}, "states_at_the_fermi_level_per_eV_per_atom_of_its_element": {"La 5d": 0.67, "La 4f": 0.073, "Y 4d": 0.71, "Ni 3d": 0.23}}, "structure": {"cell": {"a": 4.431, "b": 14.219, "c": 3.966}, "sites": [["La", "4i", 0, 0.1487, 0], ["Y", "2c", 0.5, 0, 0.5], ["Ni", "4j", 0, 0.2969, 0.5]], "relaxed_in": "r²SCAN", "starting_structure": "a calculated one from the Alexandria database"}, "ground_state": {"method": "r²SCAN", "program": "our DFT code", "energy_above_hull_meV_per_atom": 78, "magnetic_order": "none"}, "notes_on_the_results": {"notes": ["Within 1.5 eV of the Fermi level the density of states, per eV and atom and averaged over about 0.1 eV, is highest (2.73) at −1.20 eV. It stays above half of that from −2.58 to −0.98 eV, which reaches beyond those 1.5 eV. Within 1.5 eV of the Fermi level it is lowest (0.61) at −0.65 eV."]}, "run_times": {"this_property": ["Our DFT code, r²SCAN single point with density of states (5 atoms, 9×9×9 k-mesh, 4,352-point k-mesh for the density of states): 25 s on 16 vCPUs (AMD EPYC)."]}}